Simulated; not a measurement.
{"material": "amorphous Al₀.₇Mg₀.₃O₁.₃₅ on GaN", "family": "amorphous insulators on GaN and silicon carbide", "design": {"channel": "GaN", "host": "Al", "guest": "Mg", "share": 0.3, "nitrogen": 0}, "what": "one periodic stack of amorphous Al₀.₇Mg₀.₃O₁.₃₅ and GaN(0001), with two interfaces", "formula": "Al40Ga120Mg17H18N120O86", "method": "Quenched from the melt with the learned potential PET-MAD, and partly relaxed in r²SCAN with the channel's inner planes held. The barriers use this stack's line-up, HSE06 edges for the channel, and dielectric-dependent PBE0 edges for the vibrating glass. The channel is two mirrored halves, whose backs are capped with hydrogen and face each other across a gap.", "check_against_measurements": {"summary": "Barriers for holes were compared with 18 photoemission values from three groups, mostly of simple oxides on GaN. A change of insulator within one group's values was 0.63 eV off, against 1.03 eV for predicting no change, but among the metal oxides alone it was hardly better than predicting no change. Barriers for electrons failed the same check (1.6 eV off, no better than no change), and oxynitrides, the interface's own dipole and the other properties are unchecked.", "properties": {"barrier for holes": {"bar": "missed, with an error in a change of 0.63 eV, where 0.5 was allowed and predicting no change gives 1.03", "least_change_taken_as_resolved": "0.65 eV"}}, "failed": {"barrier for electrons": "an error in a change of 1.63 eV, against a bar of 0.50 and 1.60 for predicting no change"}}, "known_limit": "Against 12 measured cases on GaN and SiC, ten of this method's conduction edges were within about 0.8 eV, as often high as low. MgO's was about 3 eV too low, and that of an oxide of Al and Ti 1.5 eV too high. So a change in the barrier for electrons between insulators was no better than predicting none.", "caveats": ["By our own rule, a cell is partly crystallised if its cations' strongest Bragg peak is over half a perfect crystal's. Glassy ones have 0.15 to 0.4 of it, and some lie between.", "The hybrid's gaps of these glasses can miss those of real films by about 2 eV either way. Silica's is 9.9 eV against a measured 8.9 (Afanas'ev and Stesmans, 2000), and MgO's barriers on GaN are 2.3 eV for holes and 0.1 for electrons, against a measured 1.2 and 2.8 (Supardan and colleagues, 2019)."], "against_photoemission": "This very pair wasn't compared. In the check's Al₂O₃ on GaN, the insulator's conduction edge over the channel's valence edge is 0.13 eV above the median of 3 series of measurements (whose values span 0.8 eV), and the barrier for holes is within 0.1 eV of the median of 2 series of measurements (whose values span 0.8 eV). This design may miss by another amount.", "quench_ps": 13.8, "partly_crystallised": false, "strongest_bragg_peak_of_the_cations": 0.176, "barriers_ev": {"electrons": 1.72, "holes": 2.082}, "r2scan_gap_at_one_k_point_ev": 2.426, "largest_force_left_ev_angstrom": 0.112, "structure_from_learned_potential": {"lattice_angstrom": [[9.567, 5.524, 0.0], [-9.567, 5.524, 0.0], [0.0, 0.0, 46.504]], "sites_fractional": [["Ga", 0.9989, 0.5024, 0.6069], ["Ga", 0.1642, 0.833, 0.6019], ["Ga", 0.9972, 0.0049, 0.6042], ["Ga", 0.1721, 0.3346, 0.6052], ["Ga", 0.3283, 0.6683, 0.603], ["Ga", 0.3308, 0.1639, 0.6009], ["Ga", 0.5006, 0.4986, 0.5997], ["Ga", 0.6575, 0.8313, 0.6037], ["Ga", 0.49, 0.9928, 0.6044], ["Ga", 0.6643, 0.3352, 0.5958], ["Ga", 0.8305, 0.6711, 0.603], ["Ga", 0.8283, 0.1676, 0.607], ["N", 0.1596, 0.6632, 0.589], ["N", 0.3326, 0.9999, 0.5881], ["N", 0.1657, 0.1696, 0.5888], ["N", 0.3331, 0.5023, 0.5895], ["N", 0.4946, 0.8319, 0.5886], ["N", 0.4974, 0.3309, 0.587], ["N", 0.6646, 0.6692, 0.5885], ["N", 0.8259, 0.001, 0.5912], ["N", 0.6617, 0.1647, 0.5911], ["N", 0.8324, 0.5029, 0.59], ["N", 0.9969, 0.8365, 0.5897], ["N", 0.9996, 0.3324, 0.5929], ["Ga", 0.1656, 0.666, 0.5476], ["Ga", 0.3337, 0.9997, 0.547], ["Ga", 0.1659, 0.1673, 0.5474], ["Ga", 0.3322, 0.5003, 0.5475], ["Ga", 0.4993, 0.8326, 0.5474], ["Ga", 0.4983, 0.3326, 0.5455], ["Ga", 0.667, 0.668, 0.547], ["Ga", 0.8324, 0.0001, 0.5486], ["Ga", 0.6662, 0.1639, 0.5475], ["Ga", 0.8359, 0.5026, 0.5472], ["Ga", 0.0001, 0.8345, 0.5477], ["Ga", 0.0002, 0.3331, 0.5493], ["N", 0.0, 0.5, 0.5337], ["N", 0.1667, 0.8333, 0.5337], ["N", 0.0, 0.0, 0.5337], ["N", 0.1667, 0.3333, 0.5337], ["N", 0.3333, 0.6667, 0.5337], ["N", 0.3333, 0.1667, 0.5337], ["N", 0.5, 0.5, 0.5337], ["N", 0.6667, 0.8333, 0.5337], ["N", 0.5, 0.0, 0.5337], ["N", 0.6667, 0.3333, 0.5337], ["N", 0.8333, 0.6667, 0.5337], ["N", 0.8333, 0.1667, 0.5337], ["Ga", 0.0, 0.5, 0.4916], ["Ga", 0.1667, 0.8333, 0.4916], ["Ga", 0.0, 0.0, 0.4916], ["Ga", 0.1667, 0.3333, 0.4916], ["Ga", 0.3333, 0.6667, 0.4916], ["Ga", 0.3333, 0.1667, 0.4916], ["Ga", 0.5, 0.5, 0.4916], ["Ga", 0.6667, 0.8333, 0.4916], ["Ga", 0.5, 0.0, 0.4916], ["Ga", 0.6667, 0.3333, 0.4916], ["Ga", 0.8333, 0.6667, 0.4916], ["Ga", 0.8333, 0.1667, 0.4916], ["N", 0.1667, 0.6667, 0.4779], ["N", 0.3333, 1.0, 0.4779], ["N", 0.1667, 0.1667, 0.4779], ["N", 0.3333, 0.5, 0.4779], ["N", 0.5, 0.8333, 0.4779], ["N", 0.5, 0.3333, 0.4779], ["N", 0.6667, 0.6667, 0.4779], ["N", 0.8333, 1.0, 0.4779], ["N", 0.6667, 0.1667, 0.4779], ["N", 0.8333, 0.5, 0.4779], ["N", 0.0, 0.8333, 0.4779], ["N", 1.0, 0.3333, 0.4779], ["Ga", 0.1667, 0.6667, 0.4358], ["Ga", 0.3333, 1.0, 0.4358], ["Ga", 0.1667, 0.1667, 0.4358], ["Ga", 0.3333, 0.5, 0.4358], ["Ga", 0.5, 0.8333, 0.4358], ["Ga", 0.5, 0.3333, 0.4358], ["Ga", 0.6667, 0.6667, 0.4358], ["Ga", 0.8333, 1.0, 0.4358], ["Ga", 0.6667, 0.1667, 0.4358], ["Ga", 0.8333, 0.5, 0.4358], ["Ga", 0.0, 0.8333, 0.4358], ["Ga", 1.0, 0.3333, 0.4358], ["N", 0.0, 0.5, 0.422], ["N", 0.1667, 0.8333, 0.422], ["N", 0.0, 0.0, 0.422], ["N", 0.1667, 0.3333, 0.422], ["N", 0.3333, 0.6667, 0.422], ["N", 0.3333, 0.1667, 0.422], ["N", 0.5, 0.5, 0.422], ["N", 0.6667, 0.8333, 0.422], ["N", 0.5, 0.0, 0.422], ["N", 0.6667, 0.3333, 0.422], ["N", 0.8333, 0.6667, 0.422], ["N", 0.8333, 0.1667, 0.422], ["Ga", 0.0, 0.5, 0.3799], ["Ga", 0.1667, 0.8333, 0.3799], ["Ga", 0.0, 0.0, 0.3799], ["Ga", 0.1667, 0.3333, 0.3799], ["Ga", 0.3333, 0.6667, 0.3799], ["Ga", 0.3333, 0.1667, 0.3799], ["Ga", 0.5, 0.5, 0.3799], ["Ga", 0.6667, 0.8333, 0.3799], ["Ga", 0.5, 0.0, 0.3799], ["Ga", 0.6667, 0.3333, 0.3799], ["Ga", 0.8333, 0.6667, 0.3799], ["Ga", 0.8333, 0.1667, 0.3799], ["N", 0.1667, 0.6667, 0.3662], ["N", 0.3333, 1.0, 0.3662], ["N", 0.1667, 0.1667, 0.3662], ["N", 0.3333, 0.5, 0.3662], ["N", 0.5, 0.8333, 0.3662], ["N", 0.5, 0.3333, 0.3662], ["N", 0.6667, 0.6667, 0.3662], ["N", 0.8333, 1.0, 0.3662], ["N", 0.6667, 0.1667, 0.3662], ["N", 0.8333, 0.5, 0.3662], ["N", 0.0, 0.8333, 0.3662], ["N", 1.0, 0.3333, 0.3662], ["H", 0.3333, 1.0, 0.3442], ["H", 0.1667, 0.1667, 0.3442], ["H", 0.3333, 0.5, 0.3442], ["H", 0.5, 0.8333, 0.3442], ["H", 0.6667, 0.6667, 0.3442], ["H", 0.6667, 0.1667, 0.3442], ["H", 0.8333, 0.5, 0.3442], ["H", 0.0, 0.8333, 0.3442], ["H", 1.0, 0.3333, 0.3442], ["Ga", 0.0099, 0.5015, 0.9994], ["Ga", 0.1755, 0.8344, 0.9997], ["Ga", 0.9972, 0.9986, 0.0062], ["Ga", 0.1726, 0.3344, 0.0026], ["Ga", 0.3424, 0.6679, 0.0002], ["Ga", 0.3275, 0.1651, 0.9988], ["Ga", 0.5049, 0.5008, 0.9985], ["Ga", 0.6725, 0.8347, 0.0008], ["Ga", 0.5058, 0.0121, 0.9978], ["Ga", 0.6716, 0.3406, 0.9978], ["Ga", 0.8418, 0.6683, 0.0], ["Ga", 0.8393, 0.1711, 0.0003], ["N", 0.1746, 0.6682, 0.0138], ["N", 0.3376, 0.0049, 0.0133], ["N", 0.1685, 0.1669, 0.0156], ["N", 0.3407, 0.5014, 0.0144], ["N", 0.5054, 0.8417, 0.0118], ["N", 0.4996, 0.331, 0.0117], ["N", 0.671, 0.6642, 0.0139], ["N", 0.8295, 0.0028, 0.0161], ["N", 0.6715, 0.1738, 0.0129], ["N", 0.8404, 0.5009, 0.0129], ["N", 0.0079, 0.8332, 0.0145], ["N", 0.0067, 0.3357, 0.0144], ["Ga", 0.1676, 0.6667, 0.0557], ["Ga", 0.3342, 0.0009, 0.0554], ["Ga", 0.1682, 0.1675, 0.057], ["Ga", 0.335, 0.5006, 0.0561], ["Ga", 0.5008, 0.8353, 0.055], ["Ga", 0.5002, 0.333, 0.0548], ["Ga", 0.6669, 0.6657, 0.0557], ["Ga", 0.8315, 0.0005, 0.0571], ["Ga", 0.667, 0.1677, 0.0551], ["Ga", 0.8341, 0.4996, 0.0552], ["Ga", 0.0011, 0.8318, 0.0564], ["Ga", 0.0004, 0.3336, 0.0561], ["N", 0.0, 0.5, 0.0696], ["N", 0.1667, 0.8333, 0.0696], ["N", 0.0, 0.0, 0.0696], ["N", 0.1667, 0.3333, 0.0696], ["N", 0.3333, 0.6667, 0.0696], ["N", 0.3333, 0.1667, 0.0696], ["N", 0.5, 0.5, 0.0696], ["N", 0.6667, 0.8333, 0.0696], ["N", 0.5, 0.0, 0.0696], ["N", 0.6667, 0.3333, 0.0696], ["N", 0.8333, 0.6667, 0.0696], ["N", 0.8333, 0.1667, 0.0696], ["Ga", 0.0, 0.5, 0.1117], ["Ga", 0.1667, 0.8333, 0.1117], ["Ga", 0.0, 0.0, 0.1117], ["Ga", 0.1667, 0.3333, 0.1117], ["Ga", 0.3333, 0.6667, 0.1117], ["Ga", 0.3333, 0.1667, 0.1117], ["Ga", 0.5, 0.5, 0.1117], ["Ga", 0.6667, 0.8333, 0.1117], ["Ga", 0.5, 0.0, 0.1117], ["Ga", 0.6667, 0.3333, 0.1117], ["Ga", 0.8333, 0.6667, 0.1117], ["Ga", 0.8333, 0.1667, 0.1117], ["N", 0.1667, 0.6667, 0.1255], ["N", 0.3333, 1.0, 0.1255], ["N", 0.1667, 0.1667, 0.1255], ["N", 0.3333, 0.5, 0.1255], ["N", 0.5, 0.8333, 0.1255], ["N", 0.5, 0.3333, 0.1255], ["N", 0.6667, 0.6667, 0.1255], ["N", 0.8333, 1.0, 0.1255], ["N", 0.6667, 0.1667, 0.1255], ["N", 0.8333, 0.5, 0.1255], ["N", 0.0, 0.8333, 0.1255], ["N", 1.0, 0.3333, 0.1255], ["Ga", 0.1667, 0.6667, 0.1675], ["Ga", 0.3333, 1.0, 0.1675], ["Ga", 0.1667, 0.1667, 0.1675], ["Ga", 0.3333, 0.5, 0.1675], ["Ga", 0.5, 0.8333, 0.1675], ["Ga", 0.5, 0.3333, 0.1675], ["Ga", 0.6667, 0.6667, 0.1675], ["Ga", 0.8333, 1.0, 0.1675], ["Ga", 0.6667, 0.1667, 0.1675], ["Ga", 0.8333, 0.5, 0.1675], ["Ga", 0.0, 0.8333, 0.1675], ["Ga", 1.0, 0.3333, 0.1675], ["N", 0.0, 0.5, 0.1813], ["N", 0.1667, 0.8333, 0.1813], ["N", 0.0, 0.0, 0.1813], ["N", 0.1667, 0.3333, 0.1813], ["N", 0.3333, 0.6667, 0.1813], ["N", 0.3333, 0.1667, 0.1813], ["N", 0.5, 0.5, 0.1813], ["N", 0.6667, 0.8333, 0.1813], ["N", 0.5, 0.0, 0.1813], ["N", 0.6667, 0.3333, 0.1813], ["N", 0.8333, 0.6667, 0.1813], ["N", 0.8333, 0.1667, 0.1813], ["Ga", 0.0, 0.5, 0.2234], ["Ga", 0.1667, 0.8333, 0.2234], ["Ga", 0.0, 0.0, 0.2234], ["Ga", 0.1667, 0.3333, 0.2234], ["Ga", 0.3333, 0.6667, 0.2234], ["Ga", 0.3333, 0.1667, 0.2234], ["Ga", 0.5, 0.5, 0.2234], ["Ga", 0.6667, 0.8333, 0.2234], ["Ga", 0.5, 0.0, 0.2234], ["Ga", 0.6667, 0.3333, 0.2234], ["Ga", 0.8333, 0.6667, 0.2234], ["Ga", 0.8333, 0.1667, 0.2234], ["N", 0.1667, 0.6667, 0.2372], ["N", 0.3333, 1.0, 0.2372], ["N", 0.1667, 0.1667, 0.2372], ["N", 0.3333, 0.5, 0.2372], ["N", 0.5, 0.8333, 0.2372], ["N", 0.5, 0.3333, 0.2372], ["N", 0.6667, 0.6667, 0.2372], ["N", 0.8333, 1.0, 0.2372], ["N", 0.6667, 0.1667, 0.2372], ["N", 0.8333, 0.5, 0.2372], ["N", 0.0, 0.8333, 0.2372], ["N", 1.0, 0.3333, 0.2372], ["H", 0.3333, 1.0, 0.2591], ["H", 0.1667, 0.1667, 0.2591], ["H", 0.3333, 0.5, 0.2591], ["H", 0.5, 0.8333, 0.2591], ["H", 0.6667, 0.6667, 0.2591], ["H", 0.6667, 0.1667, 0.2591], ["H", 0.8333, 0.5, 0.2591], ["H", 0.0, 0.8333, 0.2591], ["H", 1.0, 0.3333, 0.2591], ["O", 0.4416, 0.5489, 0.679], ["Al", 0.9047, 0.2986, 0.8409], ["Al", 0.7774, 0.3231, 0.8873], ["Al", 0.3041, 0.9434, 0.821], ["O", 0.9774, 0.6048, 0.7791], ["O", 0.0251, 0.1955, 0.9215], ["O", 0.273, 0.7185, 0.8995], ["O", 0.705, 0.4229, 0.8193], ["Al", 0.4554, 0.7987, 0.7262], ["Al", 0.3014, 0.8188, 0.6626], ["O", 0.1862, 0.8542, 0.64], ["O", 0.2124, 0.8458, 0.8544], ["O", 0.4847, 0.6462, 0.8099], ["O", 0.719, 0.6969, 0.6893], ["Mg", 0.627, 0.4488, 0.8564], ["Al", 0.4834, 0.54, 0.7158], ["O", 0.3368, 0.5908, 0.855], ["O", 0.7931, 0.1541, 0.6471], ["O", 0.3601, 0.6433, 0.961], ["Mg", 0.1886, 0.744, 0.767], ["O", 0.4241, 0.3764, 0.8455], ["O", 0.6905, 0.3689, 0.957], ["Mg", 0.9177, 0.0895, 0.6698], ["O", 0.2898, 0.6862, 0.74], ["Mg", 0.9108, 0.7413, 0.7533], ["O", 0.692, 0.9912, 0.8183], ["Al", 0.3335, 0.0108, 0.9454], ["O", 0.7216, 0.2008, 0.8517], ["O", 0.6963, 0.8091, 0.9628], ["Al", 0.578, 0.7264, 0.933], ["O", 0.9364, 0.4338, 0.8649], ["O", 0.729, 0.7165, 0.9177], ["Al", 0.9688, 0.0736, 0.7363], ["O", 0.6452, 0.6382, 0.8514], ["Al", 0.5781, 0.2561, 0.8075], ["O", 0.4184, 0.8682, 0.822], ["Al", 0.3566, 0.6888, 0.8194], ["O", 0.3169, 0.9415, 0.7811], ["O", 0.0212, 0.8724, 0.6862], ["O", 0.681, 0.1546, 0.9081], ["O", 0.0184, 0.956, 0.9231], ["Mg", 0.628, 0.483, 0.9299], ["O", 0.4334, 0.8096, 0.689], ["O", 0.1847, 0.3204, 0.9624], ["Mg", 0.5451, 0.3292, 0.7526], ["O", 0.8767, 0.5795, 0.6958], ["Al", 0.8605, 0.8337, 0.9464], ["Al", 0.2152, 0.2499, 0.7164], ["O", 0.1747, 0.0049, 0.8164], ["O", 0.2372, 0.3708, 0.6446], ["O", 0.9658, 0.9993, 0.9683], ["Al", 0.1009, 0.1253, 0.9463], ["O", 0.5266, 0.4767, 0.6386], ["O", 0.935, 0.3445, 0.8057], ["O", 0.4346, 0.1311, 0.7358], ["O", 0.0557, 0.4353, 0.7505], ["Al", 0.8794, 0.7165, 0.6754], ["Mg", 0.7128, 0.0463, 0.7774], ["Al", 0.8294, 0.0161, 0.84], ["O", 0.7299, 0.3588, 0.7415], ["O", 0.4565, 0.1157, 0.8318], ["O", 0.1458, 0.7069, 0.6872], ["O", 0.9665, 0.1801, 0.8504], ["Al", 0.4777, 0.0411, 0.762], ["Al", 0.7327, 0.2333, 0.6739], ["O", 0.7404, 0.9549, 0.6898], ["Mg", 0.8675, 0.2976, 0.7364], ["Al", 0.7274, 0.8254, 0.7129], ["Al", 0.1997, 0.5117, 0.7284], ["Al", 0.3323, 0.879, 0.8829], ["Al", 0.0079, 0.5229, 0.6813], ["O", 0.3386, 0.1783, 0.6399], ["O", 0.8678, 0.886, 0.737], ["O", 0.3388, 0.251, 0.6922], ["Al", 0.2795, 0.5268, 0.6645], ["O", 0.8475, 0.2158, 0.9618], ["O", 0.0409, 0.1693, 0.7032], ["O", 0.2937, 0.6606, 0.6424], ["O", 0.0094, 0.6997, 0.9038], ["O", 0.8821, 0.3758, 0.9198], ["O", 0.7698, 0.9588, 0.8769], ["Al", 0.5715, 0.033, 0.8372], ["O", 0.5871, 0.4693, 0.7235], ["O", 0.8748, 0.3468, 0.6951], ["O", 0.7982, 0.6786, 0.6416], ["O", 0.8712, 0.8997, 0.8237], ["O", 0.6823, 0.4151, 0.8935], ["O", 0.0462, 0.5152, 0.96], ["Al", 0.3272, 0.4806, 0.9443], ["Al", 0.619, 0.6462, 0.6564], ["Al", 0.8456, 0.5823, 0.8045], ["O", 0.154, 0.4862, 0.6915], ["O", 0.3067, 0.431, 0.7289], ["O", 0.4419, 0.2622, 0.7882], ["Al", 0.4646, 0.5484, 0.8418], ["O", 0.7744, 0.6644, 0.7841], ["O", 0.6166, 0.3078, 0.6812], ["Al", 0.376, 0.335, 0.6573], ["O", 0.1146, 0.8436, 0.7419], ["Mg", 0.2307, 0.0384, 0.7619], ["O", 0.864, 0.1303, 0.7517], ["O", 0.0088, 0.9224, 0.8709], ["Al", 0.0419, 0.4854, 0.7856], ["O", 0.6139, 0.1489, 0.7858], ["O", 0.558, 0.7157, 0.7284], ["O", 0.4892, 0.4887, 0.9581], ["O", 0.9673, 0.4925, 0.6448], ["O", 0.5062, 0.9566, 0.8719], ["O", 0.2678, 0.1219, 0.9582], ["O", 0.5936, 0.0818, 0.6892], ["O", 0.871, 0.6858, 0.9604], ["O", 0.0173, 0.04, 0.6423], ["Mg", 0.9177, 0.5601, 0.9361], ["Mg", 0.7783, 0.7774, 0.878], ["Al", 0.1445, 0.8463, 0.7047], ["O", 0.4423, 0.5754, 0.9122], ["Al", 0.7192, 0.4335, 0.7089], ["O", 0.6168, 0.7974, 0.643], ["Al", 0.0128, 0.3445, 0.9365], ["O", 0.9451, 0.6952, 0.8336], ["O", 0.5122, 0.0788, 0.9586], ["O", 0.1864, 0.4686, 0.9193], ["Al", 0.641, 0.9879, 0.8962], ["Mg", 0.324, 0.2095, 0.8229], ["O", 0.303, 0.9776, 0.6881], ["O", 0.2789, 0.9696, 0.908], ["Mg", 0.1702, 0.0106, 0.6581], ["O", 0.2295, 0.8426, 0.9611], ["Al", 0.3069, 0.5838, 0.8927], ["Al", 0.0157, 0.8807, 0.8342], ["Mg", 0.6915, 0.7374, 0.8098], ["Al", 0.7096, 0.2254, 0.9433], ["Mg", 0.0326, 0.6386, 0.8651], ["Al", 0.4628, 0.136, 0.6964], ["O", 0.5609, 0.8629, 0.9212], ["O", 0.1482, 0.1402, 0.7476], ["O", 0.2037, 0.619, 0.7996], ["O", 0.5443, 0.9384, 0.7501], ["Al", 0.5891, 0.9321, 0.669], ["Mg", 0.2197, 0.6766, 0.9411], ["Al", 0.0881, 0.8802, 0.9004], ["Mg", 0.9787, 0.0837, 0.888], ["O", 0.4719, 0.9461, 0.6426]]}, "structure_after_r2scan": {"lattice_angstrom": [[9.567, 5.524, 0.0], [-9.567, 5.524, 0.0], [0.0, 0.0, 46.504]], "sites_fractional": [["Ga", 0.9981, 0.5006, 0.6066], ["Ga", 0.164, 0.8319, 0.6021], ["Ga", 0.997, 0.0039, 0.6043], ["Ga", 0.1712, 0.333, 0.6051], ["Ga", 0.3277, 0.6668, 0.603], ["Ga", 0.3304, 0.1624, 0.6011], ["Ga", 0.4998, 0.4969, 0.6], ["Ga", 0.6566, 0.829, 0.6038], ["Ga", 0.4896, 0.9912, 0.6047], ["Ga", 0.6641, 0.3344, 0.5966], ["Ga", 0.8301, 0.6697, 0.6031], ["Ga", 0.8278, 0.1658, 0.6069], ["N", 0.1596, 0.6624, 0.589], ["N", 0.3327, 0.9987, 0.5882], ["N", 0.1654, 0.1684, 0.5888], ["N", 0.3327, 0.5012, 0.5895], ["N", 0.4941, 0.8304, 0.5887], ["N", 0.4969, 0.3297, 0.5871], ["N", 0.6638, 0.6674, 0.5885], ["N", 0.8253, 0.9991, 0.5912], ["N", 0.6614, 0.1637, 0.5912], ["N", 0.8321, 0.5019, 0.5898], ["N", 0.9967, 0.8354, 0.5898], ["N", 0.999, 0.3307, 0.5926], ["Ga", 0.1657, 0.666, 0.5477], ["Ga", 0.3337, 0.9996, 0.5471], ["Ga", 0.1659, 0.1672, 0.5475], ["Ga", 0.3323, 0.5003, 0.5476], ["Ga", 0.4991, 0.8326, 0.5475], ["Ga", 0.4984, 0.3326, 0.5457], ["Ga", 0.6669, 0.6679, 0.5472], ["Ga", 0.8323, 0.9999, 0.5487], ["Ga", 0.6659, 0.1639, 0.5477], ["Ga", 0.8357, 0.5024, 0.5473], ["Ga", 0.0, 0.8344, 0.5479], ["Ga", 0.0003, 0.333, 0.5493], ["N", 0.0, 0.5, 0.5337], ["N", 0.1667, 0.8333, 0.5337], ["N", 0.0, 0.0, 0.5337], ["N", 0.1667, 0.3333, 0.5337], ["N", 0.3333, 0.6667, 0.5337], ["N", 0.3333, 0.1667, 0.5337], ["N", 0.5, 0.5, 0.5337], ["N", 0.6667, 0.8333, 0.5337], ["N", 0.5, 0.0, 0.5337], ["N", 0.6667, 0.3333, 0.5337], ["N", 0.8333, 0.6667, 0.5337], ["N", 0.8333, 0.1667, 0.5337], ["Ga", 0.0, 0.5, 0.4916], ["Ga", 0.1667, 0.8333, 0.4916], ["Ga", 0.0, 0.0, 0.4916], ["Ga", 0.1667, 0.3333, 0.4916], ["Ga", 0.3333, 0.6667, 0.4916], ["Ga", 0.3333, 0.1667, 0.4916], ["Ga", 0.5, 0.5, 0.4916], ["Ga", 0.6667, 0.8333, 0.4916], ["Ga", 0.5, 0.0, 0.4916], ["Ga", 0.6667, 0.3333, 0.4916], ["Ga", 0.8333, 0.6667, 0.4916], ["Ga", 0.8333, 0.1667, 0.4916], ["N", 0.1667, 0.6667, 0.4779], ["N", 0.3333, 1.0, 0.4779], ["N", 0.1667, 0.1667, 0.4779], ["N", 0.3333, 0.5, 0.4779], ["N", 0.5, 0.8333, 0.4779], ["N", 0.5, 0.3333, 0.4779], ["N", 0.6667, 0.6667, 0.4779], ["N", 0.8333, 1.0, 0.4779], ["N", 0.6667, 0.1667, 0.4779], ["N", 0.8333, 0.5, 0.4779], ["N", 0.0, 0.8333, 0.4779], ["N", 1.0, 0.3333, 0.4779], ["Ga", 0.1667, 0.6667, 0.4358], ["Ga", 0.3333, 1.0, 0.4358], ["Ga", 0.1667, 0.1667, 0.4358], ["Ga", 0.3333, 0.5, 0.4358], ["Ga", 0.5, 0.8333, 0.4358], ["Ga", 0.5, 0.3333, 0.4358], ["Ga", 0.6667, 0.6667, 0.4358], ["Ga", 0.8333, 1.0, 0.4358], ["Ga", 0.6667, 0.1667, 0.4358], ["Ga", 0.8333, 0.5, 0.4358], ["Ga", 0.0, 0.8333, 0.4358], ["Ga", 1.0, 0.3333, 0.4358], ["N", 0.0, 0.5, 0.422], ["N", 0.1667, 0.8333, 0.422], ["N", 0.0, 0.0, 0.422], ["N", 0.1667, 0.3333, 0.422], ["N", 0.3333, 0.6667, 0.422], ["N", 0.3333, 0.1667, 0.422], ["N", 0.5, 0.5, 0.422], ["N", 0.6667, 0.8333, 0.422], ["N", 0.5, 0.0, 0.422], ["N", 0.6667, 0.3333, 0.422], ["N", 0.8333, 0.6667, 0.422], ["N", 0.8333, 0.1667, 0.422], ["Ga", 0.0, 0.5, 0.3799], ["Ga", 0.1667, 0.8333, 0.3799], ["Ga", 0.0, 0.0, 0.3799], ["Ga", 0.1667, 0.3333, 0.3799], ["Ga", 0.3333, 0.6667, 0.3799], ["Ga", 0.3333, 0.1667, 0.3799], ["Ga", 0.5, 0.5, 0.3799], ["Ga", 0.6667, 0.8333, 0.3799], ["Ga", 0.5, 0.0, 0.3799], ["Ga", 0.6667, 0.3333, 0.3799], ["Ga", 0.8333, 0.6667, 0.3799], ["Ga", 0.8333, 0.1667, 0.3799], ["N", 0.1667, 0.6667, 0.3662], ["N", 0.3333, 1.0, 0.3662], ["N", 0.1667, 0.1667, 0.3662], ["N", 0.3333, 0.5, 0.3662], ["N", 0.5, 0.8333, 0.3662], ["N", 0.5, 0.3333, 0.3662], ["N", 0.6667, 0.6667, 0.3662], ["N", 0.8333, 1.0, 0.3662], ["N", 0.6667, 0.1667, 0.3662], ["N", 0.8333, 0.5, 0.3662], ["N", 0.0, 0.8333, 0.3662], ["N", 1.0, 0.3333, 0.3662], ["H", 0.3333, 1.0, 0.3442], ["H", 0.1667, 0.1667, 0.3442], ["H", 0.3333, 0.5, 0.3442], ["H", 0.5, 0.8333, 0.3442], ["H", 0.6667, 0.6667, 0.3442], ["H", 0.6667, 0.1667, 0.3442], ["H", 0.8333, 0.5, 0.3442], ["H", 0.0, 0.8333, 0.3442], ["H", 1.0, 0.3333, 0.3442], ["Ga", 0.0088, 0.5006, 0.9994], ["Ga", 0.1739, 0.8332, 0.9999], ["Ga", 0.9964, 0.998, 0.0061], ["Ga", 0.1716, 0.3335, 0.0026], ["Ga", 0.3408, 0.6666, 0.0004], ["Ga", 0.3267, 0.164, 0.9987], ["Ga", 0.5035, 0.4994, 0.9988], ["Ga", 0.6715, 0.8332, 0.0007], ["Ga", 0.5042, 0.0109, 0.9978], ["Ga", 0.6707, 0.3393, 0.9978], ["Ga", 0.8405, 0.6671, 0.0001], ["Ga", 0.8383, 0.1699, 0.0004], ["N", 0.1733, 0.6675, 0.0139], ["N", 0.3364, 0.0039, 0.0135], ["N", 0.168, 0.1663, 0.0155], ["N", 0.3397, 0.5004, 0.0146], ["N", 0.5046, 0.8407, 0.0119], ["N", 0.499, 0.3298, 0.0118], ["N", 0.6701, 0.6631, 0.014], ["N", 0.8285, 0.0016, 0.0161], ["N", 0.6706, 0.1727, 0.0129], ["N", 0.8396, 0.4999, 0.013], ["N", 0.0067, 0.8326, 0.0146], ["N", 0.0057, 0.3349, 0.0144], ["Ga", 0.1673, 0.6666, 0.0557], ["Ga", 0.334, 0.0008, 0.0554], ["Ga", 0.1682, 0.1674, 0.0569], ["Ga", 0.3348, 0.5005, 0.0561], ["Ga", 0.5008, 0.8353, 0.0549], ["Ga", 0.4999, 0.3327, 0.0548], ["Ga", 0.6669, 0.6656, 0.0557], ["Ga", 0.8313, 0.0005, 0.057], ["Ga", 0.6668, 0.1675, 0.055], ["Ga", 0.834, 0.4996, 0.0552], ["Ga", 0.001, 0.8318, 0.0563], ["Ga", 0.0004, 0.3337, 0.056], ["N", 0.0, 0.5, 0.0696], ["N", 0.1667, 0.8333, 0.0696], ["N", 0.0, 0.0, 0.0696], ["N", 0.1667, 0.3333, 0.0696], ["N", 0.3333, 0.6667, 0.0696], ["N", 0.3333, 0.1667, 0.0696], ["N", 0.5, 0.5, 0.0696], ["N", 0.6667, 0.8333, 0.0696], ["N", 0.5, 0.0, 0.0696], ["N", 0.6667, 0.3333, 0.0696], ["N", 0.8333, 0.6667, 0.0696], ["N", 0.8333, 0.1667, 0.0696], ["Ga", 0.0, 0.5, 0.1117], ["Ga", 0.1667, 0.8333, 0.1117], ["Ga", 0.0, 0.0, 0.1117], ["Ga", 0.1667, 0.3333, 0.1117], ["Ga", 0.3333, 0.6667, 0.1117], ["Ga", 0.3333, 0.1667, 0.1117], ["Ga", 0.5, 0.5, 0.1117], ["Ga", 0.6667, 0.8333, 0.1117], ["Ga", 0.5, 0.0, 0.1117], ["Ga", 0.6667, 0.3333, 0.1117], ["Ga", 0.8333, 0.6667, 0.1117], ["Ga", 0.8333, 0.1667, 0.1117], ["N", 0.1667, 0.6667, 0.1255], ["N", 0.3333, 1.0, 0.1255], ["N", 0.1667, 0.1667, 0.1255], ["N", 0.3333, 0.5, 0.1255], ["N", 0.5, 0.8333, 0.1255], ["N", 0.5, 0.3333, 0.1255], ["N", 0.6667, 0.6667, 0.1255], ["N", 0.8333, 1.0, 0.1255], ["N", 0.6667, 0.1667, 0.1255], ["N", 0.8333, 0.5, 0.1255], ["N", 0.0, 0.8333, 0.1255], ["N", 1.0, 0.3333, 0.1255], ["Ga", 0.1667, 0.6667, 0.1675], ["Ga", 0.3333, 1.0, 0.1675], ["Ga", 0.1667, 0.1667, 0.1675], ["Ga", 0.3333, 0.5, 0.1675], ["Ga", 0.5, 0.8333, 0.1675], ["Ga", 0.5, 0.3333, 0.1675], ["Ga", 0.6667, 0.6667, 0.1675], ["Ga", 0.8333, 1.0, 0.1675], ["Ga", 0.6667, 0.1667, 0.1675], ["Ga", 0.8333, 0.5, 0.1675], ["Ga", 0.0, 0.8333, 0.1675], ["Ga", 1.0, 0.3333, 0.1675], ["N", 0.0, 0.5, 0.1813], ["N", 0.1667, 0.8333, 0.1813], ["N", 0.0, 0.0, 0.1813], ["N", 0.1667, 0.3333, 0.1813], ["N", 0.3333, 0.6667, 0.1813], ["N", 0.3333, 0.1667, 0.1813], ["N", 0.5, 0.5, 0.1813], ["N", 0.6667, 0.8333, 0.1813], ["N", 0.5, 0.0, 0.1813], ["N", 0.6667, 0.3333, 0.1813], ["N", 0.8333, 0.6667, 0.1813], ["N", 0.8333, 0.1667, 0.1813], ["Ga", 0.0, 0.5, 0.2234], ["Ga", 0.1667, 0.8333, 0.2234], ["Ga", 0.0, 0.0, 0.2234], ["Ga", 0.1667, 0.3333, 0.2234], ["Ga", 0.3333, 0.6667, 0.2234], ["Ga", 0.3333, 0.1667, 0.2234], ["Ga", 0.5, 0.5, 0.2234], ["Ga", 0.6667, 0.8333, 0.2234], ["Ga", 0.5, 0.0, 0.2234], ["Ga", 0.6667, 0.3333, 0.2234], ["Ga", 0.8333, 0.6667, 0.2234], ["Ga", 0.8333, 0.1667, 0.2234], ["N", 0.1667, 0.6667, 0.2372], ["N", 0.3333, 1.0, 0.2372], ["N", 0.1667, 0.1667, 0.2372], ["N", 0.3333, 0.5, 0.2372], ["N", 0.5, 0.8333, 0.2372], ["N", 0.5, 0.3333, 0.2372], ["N", 0.6667, 0.6667, 0.2372], ["N", 0.8333, 1.0, 0.2372], ["N", 0.6667, 0.1667, 0.2372], ["N", 0.8333, 0.5, 0.2372], ["N", 0.0, 0.8333, 0.2372], ["N", 1.0, 0.3333, 0.2372], ["H", 0.3333, 1.0, 0.2591], ["H", 0.1667, 0.1667, 0.2591], ["H", 0.3333, 0.5, 0.2591], ["H", 0.5, 0.8333, 0.2591], ["H", 0.6667, 0.6667, 0.2591], ["H", 0.6667, 0.1667, 0.2591], ["H", 0.8333, 0.5, 0.2591], ["H", 0.0, 0.8333, 0.2591], ["H", 1.0, 0.3333, 0.2591], ["O", 0.439, 0.5455, 0.6791], ["Al", 0.9016, 0.2951, 0.8409], ["Al", 0.7743, 0.3186, 0.8871], ["Al", 0.301, 0.9397, 0.8216], ["O", 0.9738, 0.6019, 0.7796], ["O", 0.0244, 0.1917, 0.9214], ["O", 0.2743, 0.7166, 0.9003], ["O", 0.7022, 0.4197, 0.8198], ["Al", 0.453, 0.7949, 0.7264], ["Al", 0.2995, 0.8149, 0.6627], ["O", 0.1869, 0.8537, 0.6401], ["O", 0.2107, 0.8399, 0.8549], ["O", 0.4789, 0.6403, 0.8101], ["O", 0.7163, 0.6915, 0.6895], ["Mg", 0.6219, 0.444, 0.8568], ["Al", 0.4792, 0.5349, 0.7159], ["O", 0.3329, 0.5872, 0.8554], ["O", 0.7904, 0.1491, 0.6469], ["O", 0.3539, 0.6386, 0.9615], ["Mg", 0.1863, 0.7407, 0.7673], ["O", 0.4186, 0.3713, 0.846], ["O", 0.6902, 0.3669, 0.9572], ["Mg", 0.9152, 0.0854, 0.6698], ["O", 0.2867, 0.6838, 0.7399], ["Mg", 0.9088, 0.7381, 0.754], ["O", 0.6885, 0.9865, 0.8186], ["Al", 0.3312, 0.0077, 0.9455], ["O", 0.7188, 0.1969, 0.8521], ["O", 0.6954, 0.8048, 0.9629], ["Al", 0.5799, 0.7249, 0.9326], ["O", 0.9329, 0.4298, 0.865], ["O", 0.7296, 0.7145, 0.9176], ["Al", 0.9653, 0.0693, 0.7366], ["O", 0.6392, 0.6328, 0.8518], ["Al", 0.576, 0.2528, 0.8079], ["O", 0.4156, 0.8649, 0.822], ["Al", 0.3525, 0.6853, 0.8196], ["O", 0.3123, 0.9388, 0.7815], ["O", 0.0182, 0.867, 0.6862], ["O", 0.6775, 0.151, 0.9083], ["O", 0.0187, 0.9514, 0.9236], ["Mg", 0.624, 0.4775, 0.9301], ["O", 0.4305, 0.8046, 0.6891], ["O", 0.1815, 0.3183, 0.9625], ["Mg", 0.5421, 0.3243, 0.7525], ["O", 0.8722, 0.5718, 0.6952], ["Al", 0.8604, 0.8305, 0.9464], ["Al", 0.2092, 0.2482, 0.7165], ["O", 0.1719, 0.0009, 0.8179], ["O", 0.2365, 0.3699, 0.6442], ["O", 0.9634, 0.9971, 0.9683], ["Al", 0.0987, 0.121, 0.9462], ["O", 0.5248, 0.4733, 0.6388], ["O", 0.9321, 0.3402, 0.8057], ["O", 0.4318, 0.124, 0.7361], ["O", 0.0518, 0.4335, 0.7505], ["Al", 0.8762, 0.7109, 0.6755], ["Mg", 0.7108, 0.0426, 0.7778], ["Al", 0.8261, 0.0125, 0.8403], ["O", 0.7255, 0.3524, 0.7411], ["O", 0.4544, 0.1124, 0.8322], ["O", 0.1418, 0.7014, 0.6867], ["O", 0.9636, 0.1768, 0.8504], ["Al", 0.4749, 0.0358, 0.7629], ["Al", 0.7309, 0.2265, 0.6741], ["O", 0.738, 0.9477, 0.6896], ["Mg", 0.8646, 0.293, 0.7364], ["Al", 0.7254, 0.8201, 0.713], ["Al", 0.1961, 0.5096, 0.7285], ["Al", 0.3311, 0.875, 0.8833], ["Al", 0.0045, 0.5169, 0.681], ["O", 0.337, 0.1762, 0.6399], ["O", 0.865, 0.8819, 0.7372], ["O", 0.3298, 0.2482, 0.6921], ["Al", 0.2777, 0.5243, 0.6646], ["O", 0.8474, 0.2131, 0.9618], ["O", 0.0346, 0.1662, 0.7037], ["O", 0.2921, 0.6578, 0.6424], ["O", 0.0085, 0.6955, 0.904], ["O", 0.88, 0.3708, 0.9198], ["O", 0.7676, 0.9558, 0.8773], ["Al", 0.5683, 0.0288, 0.8373], ["O", 0.5818, 0.4628, 0.7232], ["O", 0.8734, 0.3411, 0.6948], ["O", 0.7961, 0.6756, 0.6416], ["O", 0.8665, 0.8937, 0.8249], ["O", 0.6782, 0.4095, 0.8939], ["O", 0.0433, 0.5111, 0.96], ["Al", 0.3252, 0.4786, 0.9446], ["Al", 0.6167, 0.6422, 0.6567], ["Al", 0.8418, 0.5794, 0.805], ["O", 0.1518, 0.4825, 0.6915], ["O", 0.3027, 0.4286, 0.7294], ["O", 0.4413, 0.2595, 0.7883], ["Al", 0.4592, 0.5432, 0.8419], ["O", 0.7721, 0.6629, 0.7848], ["O", 0.6122, 0.2984, 0.6815], ["Al", 0.3727, 0.3319, 0.6575], ["O", 0.1118, 0.8381, 0.7417], ["Mg", 0.2334, 0.0358, 0.7594], ["O", 0.8618, 0.1267, 0.7522], ["O", 0.0071, 0.9189, 0.8715], ["Al", 0.038, 0.482, 0.7858], ["O", 0.6112, 0.1444, 0.7865], ["O", 0.5554, 0.7112, 0.7284], ["O", 0.4862, 0.485, 0.9585], ["O", 0.965, 0.4873, 0.6443], ["O", 0.5044, 0.9526, 0.8721], ["O", 0.2654, 0.1191, 0.9584], ["O", 0.5941, 0.0745, 0.6898], ["O", 0.8713, 0.6835, 0.9607], ["O", 0.0168, 0.0382, 0.6424], ["Mg", 0.9144, 0.5553, 0.9359], ["Mg", 0.7758, 0.7737, 0.8777], ["Al", 0.1407, 0.8396, 0.7045], ["O", 0.4416, 0.5736, 0.9127], ["Al", 0.7145, 0.4276, 0.7088], ["O", 0.6133, 0.7922, 0.6429], ["Al", 0.0123, 0.3408, 0.9364], ["O", 0.9411, 0.6913, 0.8343], ["O", 0.5086, 0.0759, 0.9589], ["O", 0.1849, 0.4651, 0.9192], ["Al", 0.639, 0.9849, 0.8964], ["Mg", 0.321, 0.206, 0.8226], ["O", 0.3011, 0.9722, 0.6885], ["O", 0.2775, 0.9665, 0.9081], ["Mg", 0.1694, 0.0091, 0.6587], ["O", 0.2268, 0.8401, 0.9613], ["Al", 0.306, 0.5814, 0.8931], ["Al", 0.0124, 0.8767, 0.8349], ["Mg", 0.6859, 0.7332, 0.8102], ["Al", 0.7127, 0.2263, 0.9429], ["Mg", 0.0302, 0.6342, 0.8651], ["Al", 0.4639, 0.1262, 0.697], ["O", 0.5615, 0.861, 0.9216], ["O", 0.1456, 0.1357, 0.7473], ["O", 0.1998, 0.6151, 0.7998], ["O", 0.5412, 0.9338, 0.7504], ["Al", 0.5863, 0.925, 0.6692], ["Mg", 0.2157, 0.6736, 0.9413], ["Al", 0.0868, 0.8759, 0.9006], ["Mg", 0.9779, 0.0815, 0.8877], ["O", 0.471, 0.9431, 0.6428]]}, "definitions": "The barrier for holes is the channel's valence edge less the insulator's, and that for electrons is the insulator's conduction edge less the channel's. By our own rule, the glass's valence edge passes over one filled level for every 20 anions, which in oxides usually puts it 0.2 to 0.7 eV under the highest, and with nitrogen can put it further. Its conduction edge passes over up to as many empty levels that are spread over fewer than ten atoms.", "run_times": ["r²SCAN and HSE06 on the channel's crystal (4 atoms): 11 s on 16 vCPUs (Intel Xeon).", "melt, quench and vibrations of the glass with PET-MAD, 6 runs (127 atoms): 1,155 to 2,069 s each on 4 vCPUs (AMD EPYC, Intel Xeon).", "r²SCAN relaxation of the glass in the DFT code, 6 runs (127 atoms): 81 to 301 s each on 16 vCPUs (AMD EPYC, Intel Xeon).", "levels of the glass in the DFT code, once with HSE06 and twice with dielectric-dependent PBE0, 6 runs (127 atoms): 262 to 543 s each on 16 vCPUs (Intel Xeon).", "melt and quench of the insulator on the channel with PET-MAD, 10 runs (311 atoms): 880 to 2,045 s each on 16 vCPUs (AMD EPYC, Intel Xeon).", "r²SCAN relaxation of the stack in the DFT code, 10 runs (401 atoms): 300 to 602 s each on 16 vCPUs (AMD EPYC, Intel Xeon)."]}